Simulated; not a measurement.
{"formula": "Ag2CdSiTeSe3", "space_group": "Cm", "property": "point defect", "of": {"defect": "Al on Si's site"}, "method": {"name": "r²SCAN+rVV10 supercell at one k-point, searched from several starting structures in PBEsol, corrected for its size, and set against HSE06's band edges", "program": "VASP 6.6.1, with our DFT code for the band edges and the permittivity, and pydefect 0.10.1 for the correction", "known_error": "Twenty-four acceptors' levels were 0.26 eV from measured ones on average, and mostly too deep; formation energies were 0.5 eV off for Schottky and Frenkel pairs, nearly all in halides, and a like calculation of neutral oxygen vacancies was 0.8 eV off."}, "notes": ["Charges from +1 to −1 were calculated, in a supercell of 48 atoms whose images lie 11.1 Å apart. There, at one mean-value k-point, away from Γ, VASP relaxed eight defect structures with PBEsol, and then, with r²SCAN+rVV10, the best at each charge that the defect held. A relaxation stops, often at its first step in the second functional, once it is predicted to gain under 4 meV more in the first or 8 meV in the second, and that gain is counted. One that runs out of steps may have up to 50 meV left. The size correction (after Kumagai and Oba) uses a static permittivity of 9.7 to 11.2 by axis.", "The remaining notes are on the crystal's structure and ground state.", "r²SCAN+rVV10 puts Cu's and Ag's filled d levels too high, so such a compound's gap is typically 0.6 to 1.1 eV too narrow, and can close."], "caution": "Some of these results are doubtful; see the notes after them.", "structure": {"cell": {"a": 8.453, "b": 8.272, "c": 7.328, "beta": 124.04}, "sites": [["Ag", "4b", 0, 0.2284, 0], ["Cd", "2a", 0.4725, 0, 0.4823], ["Si", "2a", 0.965, 0, 0.4795], ["Te", "2a", 0.3234, 0, 0.7419], ["Se", "2a", 0.8543, 0, 0.7006], ["Se", "4b", 0.3675, 0.2787, 0.2518]], "relaxed_in": "r²SCAN+rVV10", "starting_structure": "a calculated one from the Open Quantum Materials Database"}, "values": {"host_band_gap_eV": 1.21, "stable_charges": [0, -1], "transition_levels": [{"charges": "0/-1", "above_valence_band_eV": 0.05, "below_conduction_band_eV": 1.16, "kind": "probably a shallow acceptor"}], "formation_energy_with_fermi_level_at_valence_band_top_eV": {"0": 0.73, "-1": 0.79}, "formation_energy_with_fermi_level_in_mid_gap_eV": 0.18, "growth_for_these_energies": {"favours_the_defect": "most", "chemical_potentials_from_elements_at_0_K_eV": {"Al": -2.19, "Si": -0.98}, "in_equilibrium_with": ["the phases into which the crystal would decompose, in its place", "elemental Te", "solid Ag₂Te from the Materials Project", "solid SiSe₂ (structure by analogy)", "solid AgAlSe₂ from the Materials Project"]}, "unpaired_electrons": {"0": 1, "-1": 0}}, "ground_state": {"method": "r²SCAN+rVV10", "program": "our DFT code", "energy_above_hull_meV_per_atom": 62, "magnetic_order": "none"}, "notes_on_the_results": {"notes": ["Aligned by the mean electrostatic potential, HSE06's valence-band top lies 0.34 eV below r²SCAN+rVV10's, and its conduction-band bottom 0.22 eV above r²SCAN+rVV10's, whose gap is 0.65 eV with the supercell's settings. These values leave out spin–orbit coupling, which hardly changes the ground state's gap. Unless it is said below, a deep level stays put while those edges move, so its depth changes by that edge's shift.", "At a charge of 0 the hole has a wide orbital made of the band's own states, so that hole's energy is counted from the valence-band top, and moves with it from r²SCAN to HSE06.", "At a charge of −1, it has 3 Se at 2.37 Å and 1 Te at 2.61 Å, where Si had 3 Se at 2.29 Å and 1 Te at 2.52 Å. At a charge of 0, with one unpaired electron and 57% of the atoms' spin on four Te and four Se, it has 3 Se at 2.37 Å and 1 Te at 2.63 Å, where Si had 3 Se at 2.29 Å and 1 Te at 2.52 Å.", "These energies put the crystal 62 meV per atom above its competing phases of other formulas, so it is taken as level with them, which narrows the chemical potentials' range or fixes them.", "These further numbers aren't settled. At a charge of 0 the search for a trapped hole found one that is bound by 0.36 eV, but only 21% of it lies on its leading atom. The distortion that traps the hole costs 0.14 eV, so that its light would peak at 0.71 eV.", "With the Fermi level less than 0.42 eV below the conduction-band bottom its energy is below zero, so it would form until it had pushed the Fermi level back. No growth is in equilibrium with so unstable a crystal. Its own atoms' chemical potentials are on average 0.06 eV higher than those that are used, and one element's may be many times that, which would shift the formation energies, but not the levels.", "The level (0/−1) is probably shallow, since nearly all of its depth is the correction for the cell's size. Only the nearest neighbours are listed, so longer bonds may be left out."]}, "run_times": {"this_property": ["Our DFT code, r²SCAN single point, 2 runs (8 atoms): 11 s (45 k-points) and 22 s (180 k-points) on 4 vCPUs (AMD EPYC).", "Our DFT code, r²SCAN single point with band energies (8 atoms, 120 k-points, bands at 195 k-points): 22 s on 16 vCPUs (AMD EPYC).", "Our DFT code, r²SCAN single point with band energies, 2 runs (8 atoms, 120 k-points, bands at 15 k-points): 28 to 32 s each on 4 vCPUs (Intel Xeon).", "Our DFT code, HSE06 single point with band energies (8 atoms, 75 k-points, bands at 1 k-point): 80 s on 16 vCPUs (AMD EPYC).", "Our DFT code, r²SCAN single point with band energies (8 atoms, 100 k-points, bands at 4 k-points): 17 s on 4 vCPUs (AMD EPYC).", "Our DFT code, r²SCAN DFPT Γ-point phonons, permittivity and Born charges with their ground state (8 atoms, 180 k-points, further k-points of its own for the field's response): 2.6 min on 16 vCPUs (AMD EPYC).", "pydefect, finite-size charge corrections, 14 runs: 2 to 3 s each on 4 vCPUs (AMD EPYC), summing to 31 s.", "Its runs, timed or not, include those on the perfect crystal, and any on an element, but not those behind its hull of competing phases."]}}